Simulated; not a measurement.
{"formula": "PbB2S4", "space_group": "Cccm", "property": "relaxed structure and formation energy", "method": {"name": "r²SCAN", "program": "dft", "known_error": "On compounds other than oxides and halides in our tests, it missed measured formation enthalpies by 0.06 eV per atom and volumes by 1.6% on average. Its competing phases and elements may have used any of our builds. Put on one zero, their energies agreed within 0.13 meV per atom in nine of ten, but about one magnetic run in fifty ended in another state."}, "notes": ["A learned potential took the relaxation's first steps, and DFT finished it. No distortion of lower symmetry was looked for, except any that an order of spins or orbitals brings, so the crystal may be unstable against one.", "The values with spin–orbit coupling rest on a further run, with no atom moved. All the others leave it out. In our tests on four compounds of Pb, formation energies lay 0.12 eV per atom below measured enthalpies on average without the coupling, and 0.03 below with it.", "The hull is built from a list of measured and predicted phases of these elements, in the same method. Most of those were relaxed by a learned potential and then loosely by DFT, which in a few left the potential's cell as it was.", "Without spin–orbit coupling, which lowers free atoms of Tl, Pb, Bi and Po, the cohesive energy is too high.", "A label such as S1 counts that element's sites, in the structure's order.", "The formation energy is relative to fcc Pb, α-rhombohedral B and orthorhombic S₈.", "The gap in r²SCAN is typically 20 to 30% too narrow, by our tests.", "With spin–orbit coupling a gap in r²SCAN is usually too narrow, so it needn't be nearer the real one than the gap without."], "caution": "Some of these results are doubtful; see the notes after them.", "structure": {"cell": {"a": 5.177, "b": 10.234, "c": 10.254}, "sites": [["Pb", "4a", 0, 0, 0.25], ["B", "8l", 0.0003, 0.2538, 0], ["S", "8k", 0.25, 0.25, 0.1401], ["S", "8l", 0.2447, 0.89, 0]], "relaxed_in": "r²SCAN", "before_relaxation": {"source": "a calculated one from the Alexandria database", "space_group": "Cccm", "cell": {"a": 5.186, "b": 10.333, "c": 10.343}, "sites": [["Pb", "4a", 0, 0, 0.25], ["B", "8l", 0.0004, 0.2539, 0], ["S", "8k", 0.25, 0.25, 0.1391], ["S", "8l", 0.2438, 0.8888, 0]]}}, "values": {"formation_energy_eV_per_atom": -0.552, "energy_above_hull_meV_per_atom": 17, "cohesive_energy_eV_per_atom": 4.41, "band_gap_eV": 2.33, "gap_is_direct": false, "least_direct_gap_eV": 2.45, "density_g_per_cm3": 4.37, "volume_Å3_per_atom": 19.4, "magnetic_order": "none", "formation_energy_with_spin_orbit_eV_per_atom": -0.513, "band_gap_with_spin_orbit_eV": 1.92, "least_direct_gap_with_spin_orbit_eV": 2.04, "dimensions_of_bonding": 3, "is_polar": false, "nearest_neighbours_Å": {"B–S": 1.92, "Pb–S": 3.07}, "neighbours": {"Pb": "8 S (4 at 3.07 and 4 at 3.08 Å)", "B": "4 S (1 at 1.92, 2 at 1.93 and 1 at 1.94 Å)", "S1": "2 B at 1.93 Å (84° apart) and 2 Pb at 3.08 Å", "S2": "2 B at 1.92 and 1.94 Å (84° apart) and 2 Pb at 3.07 Å"}, "lowest_mixture_of_other_formulas": [{"formula": "Pb2B2S5", "space_group": "P4_12_12", "share_of_atoms": 0.643, "formation_energy_eV_per_atom": -0.604, "structure_is_from": "the Materials Project"}, {"formula": "B2S3", "space_group": "Cm", "share_of_atoms": 0.357, "formation_energy_eV_per_atom": -0.5, "structure_is_from": "our own calculations"}], "energy_above_that_mixture_meV_per_atom": 15}, "notes_on_the_results": {"notes": ["Through its 8 S, Pb shares edges with 2 Pb and 4 B, and corners with 4 Pb and 8 B. Through its 4 S, B shares edges with 2 Pb and 2 B, and corners with 4 Pb.", "The crystal lies 17 meV per atom above another structure of this formula, one built by analogy with a form of SrB₂S₄, in space group P2_1/c. That structure has a formation energy of −0.569 eV per atom and 19.1 Å³ per atom, and is listed with 28 atoms in its primitive cell. On its own mesh of k-points, that structure's gap is 2.3 eV in r²SCAN.", "The relaxed crystal is itself among the listed phases, one from Alexandria.", "No moments survive from a start with parallel spins.", "The band gap is indirect, from a point near k = (0.39, 0, 0) to a point near k = (0.27, 1, 0). The least direct gap lies at a point near k = (0.41, 0.13, 0). Here k is in the reciprocal axes of the conventional cell."]}, "run_times": {"relaxation_and_ground_state": ["The learned potential PET-MAD, first guess at the structure, which DFT may not use (14 atoms): 15 s on 4 vCPUs (AMD EPYC).", "r²SCAN single point, 2 runs (14 atoms): 8 s (24 k-points) and 17 s (48 k-points, spin-polarised) on 4 vCPUs (Intel Xeon).", "r²SCAN relaxation (14 atoms, 48 k-points, 5 steps): 22 s on 4 vCPUs (Intel Xeon).", "r²SCAN relaxation (14 atoms, 144 k-points, 2 steps): 8 s on 16 vCPUs (Intel Xeon).", "r²SCAN single point with band energies (14 atoms, 48 k-points, bands at 58 k-points): 8 s on 16 vCPUs (Intel Xeon).", "r²SCAN single point with band energies, 2 runs (14 atoms, 48 k-points): 10 s (bands at 10 k-points) and 13 s (bands at 15 k-points) on 4 vCPUs (Intel Xeon).", "r²SCAN+SOC single point with band energies, 2 runs (14 atoms, 24 k-points): 12 s (bands at 12 k-points) and 17 s (with a search for the band edges over many further k-points) on 16 vCPUs (Intel Xeon).", "Together these used 18 vCPU-minutes."]}}